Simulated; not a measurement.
{"formula": "Ag3CuS2", "space_group": "I4_1/amd", "property": "electronic permittivity and Born charges", "method": {"name": "HSE06 perturbation theory, with the ions held, on the structure from r²SCAN", "program": "dft", "known_error": "In our tests of HSE06 on 19 crystals without moments, the electronic permittivity was typically 2% from the measured one, and at worst 35% too low."}, "notes": ["The remaining notes are on the crystal's structure and ground state.", "A real form can lie above another if it is made at high pressure or temperature. DFT can also misrank two forms, as r²SCAN puts rutile above anatase, and hcp Co above bcc.", "r²SCAN puts Cu's and Ag's filled d levels too high, so such a compound's gap is typically 0.6 to 1.1 eV too narrow, and can close."], "caution": "Some of these results are doubtful; see the notes after them.", "structure": {"origin_choice": 2, "cell": {"a": 8.537, "c": 12.064}, "sites": [["Ag", "8c", 0, 0, 0], ["Ag", "16g", 0.3153, 0.5653, 0.875], ["Cu", "8e", 0, 0.25, 0.2245], ["S", "16h", 0, -0.0023, 0.2131]], "relaxed_in": "r²SCAN", "starting_structure": "a measured one from the Crystallography Open Database"}, "values": {"electronic_permittivity": null, "refractive_index": null, "principal_refractive_indices": null, "birefringence": null, "reflectance_below_the_gap": null, "electronic_polarisability_Å3_per_formula_unit": null, "electronic_permittivity_tensor": null, "born_charges_e": null}, "ground_state": {"method": "r²SCAN", "program": "dft", "energy_above_hull_meV_per_atom": 31, "magnetic_order": "none"}, "notes_on_the_results": {"notes": ["The numbers that follow are only as calculated, and are too unsure to count as results. The response to a field didn't converge with the k-points of our usual mesh, and no finer one was run.", "Electronic permittivity ε∞, with the ions held: 8.25 in the plane of a and b and 8.42 along c, with a mean of 8.31. Well below the gap and above the vibrations, the mean gives a refractive index of 2.882, and the birefringence is 0.029, with the higher index for a field along c.", "Born charges in e, as means over directions: Ag1 +1.41, Ag2 +1.25 (principal values +1.01, +1.34 and +1.39), Cu +0.38 (principal values −0.16, +0.28 and +1.02), S −2.14 (principal values −2.65, −2.07 and −1.71).", "Where the gap without exact exchange is narrow or closed, as it is here, HSE06's electronic permittivity can be far off.", "The structure's stability wasn't tested in HSE06. In r²SCAN a vibration at Γ is imaginary, at 25i cm⁻¹.", "The remaining notes are on the crystal's structure and ground state.", "Another structure of this formula, one from the Materials Project in space group I4_1/a, lies 19 meV per atom below the crystal."]}, "run_times": {"this_property": ["HSE06 single point (24 atoms, 3×3×3 k-mesh): 25 s on 16 vCPUs (AMD EPYC).", "HSE06 DFPT permittivity and Born charges with their ground state (24 atoms, 3×3×3 k-mesh): 17 min on 32 vCPUs (Intel Xeon).", "Together these used 9.2 vCPU-hours."]}}